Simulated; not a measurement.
{"formula": "BaNb2O3(PO4)2", "space_group": "R-3c", "property": "effective masses", "method": {"name": "r²SCAN without spin–orbit coupling or phonons, as the bare bands' conductivity masses, averaged over each edge's carriers at 300 K", "program": "The DFT code and BoltzTraP2 26.3.1"}, "notes": ["A carrier's mass is the harmonic mean over directions.", "The distance to the next band is the least at one k-point, among the states within 0.1 eV of the edge.", "Values are capped at 50 mₑ. A heavier mass is only rough, and the interpolation's noise can make it far too light.", "The remaining notes are on the crystal's structure and ground state.", "In a wide-gap oxide of Ti, V, Nb, Ta, Mo or W, the gap in r²SCAN is typically 0 to 15% below the measured edge of absorption, by our tests."], "caution": "Some of these results are doubtful; see the notes after them.", "values": {"electron_mass_mₑ": 3.1, "electron_masses_by_direction_mₑ": {"in the ab plane": 2.1, "along c": "over 50"}, "electron_density_of_states_mass_mₑ": 5.4, "effective_density_of_conduction_states_at_300_K_per_cm3": 3.1e+20, "conduction_bottom_at": "Γ", "distance_to_the_next_conduction_band_eV": 0.0, "hole_mass_mₑ": 8.6, "hole_masses_by_direction_mₑ": {"in the ab plane": 8.8, "along c": 8.2}, "hole_density_of_states_mass_mₑ": 8.1, "effective_density_of_valence_states_at_300_K_per_cm3": 5.8e+20, "valence_top_at": "Γ", "distance_to_the_next_valence_band_eV": 0.0}, "structure": {"cell": {"a": 5.09, "c": 59.066}, "sites": [["Ba", "6b", 0, 0, 0], ["Nb", "12c", 0, 0, 0.0656], ["P", "12c", 0, 0, 0.2009], ["O", "12c", 0, 0, 0.1754], ["O", "18e", 0.3858, 0, 0.25], ["O", "36f", 0.0138, 0.4339, 0.3765]], "relaxed_in": "r²SCAN", "starting_structure": "a calculated one from the Materials Cloud three-dimensional crystals database, as copied in the data set Massive Atomic Diversity"}, "ground_state": {"method": "r²SCAN", "program": "dft", "energy_above_hull_meV_per_atom": 0, "magnetic_order": "none"}, "notes_on_the_results": {"notes": ["Electrons, whose edge lies at Γ: 2.11 mₑ in the ab plane and 200 along c, with a harmonic mean of 3.15. Their density-of-states mass, with all bands and valleys, is 5.40 mₑ. At the edge's own wavevector, the next band lies 0.01 eV higher. Among the states within 0.1 eV of the edge, that vertical distance falls to zero.", "Two bands meet at the valence top."], "on_the_method": {"known_error": "We have no test on bands as narrow as its electrons' and holes', whose masses depend strongly on the functional, and whose real carriers often hop as small polarons."}}, "run_times": {"this_property": ["r²SCAN single point with band energies, 5 runs (32 atoms, 25 k-points): from 7 s (bands at 20 k-points) to 1.9 min (bands at 320 k-points) on 16 vCPUs, summing to 3.4 min.", "r²SCAN single point with band energies (32 atoms, 25 k-points, bands at 3 k-points): 12 s on 4 vCPUs (AMD EPYC).", "BoltzTraP2, band interpolation and Boltzmann transport (32 atoms, 14 bands, 240 irreducible k-points): 17 s on 4 vCPUs (AMD EPYC).", "Together these used 57 vCPU-minutes."]}}